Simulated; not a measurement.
{"formula": "Sr2Mg15In2", "space_group": "R-3m", "property": "orbital make-up of the electronic states", "method": {"name": "r²SCAN, with Löwdin's projections of the states", "program": "our DFT code", "known_error": "In our tests on 61 crystals, our DFT code and VASP agreed within 0.05 eV on a centre and 1 point on a share nine times in ten, but another choice of orbitals often changes a share by 10 to 60% of itself, and typically moves a centre by 0.1 eV, or by 0.3 for an early metal's d and 0.7 for a metal's p."}, "notes": ["Our DFT code projects the states on free atoms' orbitals, made orthogonal by Löwdin's method, and our own script averages over energy, so counts and shares are approximate.", "A shell's centre is the mean energy of the middle 80% of its filled states, over all its element's atoms, and its marks are the means around their 10% and 90% points. Its count includes its share of the bonds, so a formally empty shell has one too.", "Energies are from the Fermi level, and states are counted down to −17 eV. A shell may have gaps between its marks, so its centre is a mean and needn't be a level. Weight in a distant band can pull a mark far out, and the centre too.", "Densities of states are of both spins, and are converged to about 5%, except beside narrow peaks and in dips. Those at the Fermi level are averaged over about 0.1 eV, so beside a steep edge they take in its tail.", "The empty d shell of Sr is projected on for the shares, and not for the counts.", "The d shell of Sr is wide enough to take in part of the neighbours' states, so its weight at the Fermi level can be too high.", "These states are calculated without spin–orbit coupling, which would split In 5p."], "caution": "Some of these results are doubtful; see the notes after them.", "values": {"filled_shells": {"In 5s": {"electrons_per_atom": 1.6, "centre_eV": -5.38, "lower_mark_eV": -7.5, "upper_mark_eV": -2.1}, "In 5p": {"electrons_per_atom": 3.4, "centre_eV": -2.37, "lower_mark_eV": -5.3, "upper_mark_eV": -0.5}}, "states_at_the_fermi_level_per_eV_per_atom": 0.32, "mean_states_per_eV_per_atom_in_ranges_from_the_fermi_level": {"−1.5 to 0 eV": 0.46, "−0.3 to 0 eV": 0.41, "0 to 0.3 eV": 0.29, "0 to 1.5 eV": 0.4}, "shares_at_the_fermi_level_percent": {"Sr 4d": 24, "In 5p": 11, "In 5s": 1, "the rest": 63}, "states_at_the_fermi_level_per_eV_per_atom_of_its_element": {"Sr 4d": 0.75, "In 5s": 0.031, "In 5p": 0.34}}, "structure": {"cell": {"a": 10.447, "c": 15.327}, "sites": [["Sr", "6c", 0, 0, 0.3328], ["Mg", "9d", 0.5, 0, 0.5], ["Mg", "18f", 0.2982, 0, 0], ["Mg", "18h", 0.1654, 0.8346, 0.4885], ["In", "6c", 0, 0, 0.0989]], "relaxed_in": "r²SCAN", "starting_structure": "a calculated one from the Alexandria database"}, "ground_state": {"method": "r²SCAN", "program": "our DFT code", "energy_above_hull_meV_per_atom": 30, "magnetic_order": "none"}, "notes_on_the_results": {"notes": ["Within 1.5 eV of the Fermi level the density of states, per eV and atom and averaged over about 0.1 eV, is highest (0.60) at +1.40 eV. Within 1.5 eV of the Fermi level it is lowest (0.29) at +0.15 eV.", "The rest of the states lies in shells that aren't named, such as most elements' outer s, or in no orbital, as between the atoms. At the Fermi level it is so large that the named shells are a poor description. Most metals' empty p shells aren't projected on, so their neighbours' counts and shares take in part of that weight."]}, "run_times": {"this_property": ["Our DFT code, r²SCAN single point with density of states, 2 runs (19 atoms, 5×5×5 k-mesh, 9×9×9 k-mesh for the density of states): 58 to 68 s each on 16 vCPUs.", "Of these, the runs added for the analysis of the shells (methods run: r²SCAN) used 18 vCPU-minutes.", "Of these, the runs added for the analysis of the Fermi level (methods run: r²SCAN) used 15 vCPU-minutes.", "A calculation may also rest on runs that weren't added for it."]}}